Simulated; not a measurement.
{"series": "Core levels after adsorption of the disubstituted silanes, SiH2X2, on bare Ir(111)", "what_changes": "the group X", "about": "These values are gathered from the members' own records, and the series may have further members that aren't given here. A pair of members is compared in the methods that have both. The methods disagree on it if two put it in opposite orders, each by more than any stated margin, and it's otherwise too close to tell if one is within that margin. Signs are counted likewise. A percentage is null where the mean size is within the margin. Agreement between methods doesn't show that they're right.", "quantities": [{"quantity": "Si 2p3/2 binding energy from the Fermi level, in eV", "methods_and_checks": ["Plane-wave PAW DFT in VASP 6.6.1, as the difference of total energies with and without a core hole, corrected on a surface for the hole's periodic images. Each functional takes the same structure, which r²SCAN+rVV10 in our DFT code relaxed, mostly from a learned potential's proposal. Each element's binding energies are tied to one measured line, so the functionals' agreement on their size shows little, and it's their changes between members that test them. The runs have a frozen core, and on our test molecules r²SCAN's 2p shifts of Al, Si, P and S were on average 6 to 7% larger than all-electron PySCF's, by up to 0.6 eV, and some metals' were off by as large a share or more. A small shift whose initial- and final-state parts nearly cancel can be off by a larger one. A member with unlike atoms of an element gives the sort that its note names. Unless the quantity names an element, that atom can be of another element from one member to the next, as the one that binds comes first. Outside metals each face has its own zero, its vacuum level, so a change of binding energy between faces includes that of their potentials, and spectra wouldn't show it as it stands. Members can differ in their site and coverage, and their own records have the known errors."], "members": [{"member": "SiH2I2", "note": "2p3/2 of Si in SiH2I2, bonded to 2 H and 2 I; its sort is unchecked against measurements", "r²SCAN": 100.7, "RPBE": 100.62, "PBEsol": 100.65}, {"member": "SiH2(NEt2)2", "note": "2p3/2 of Si in SiH2(NEt2)2, bonded to 2 H and 2 N; its own record has a doubt; its sort is unchecked against measurements", "r²SCAN": 100.78, "RPBE": 100.79, "PBEsol": 100.68}], "agreement": {"margin": 0.1, "all methods": {"on_each_member's_sign": {"agree": 2, "disagree": 0}, "on_each_pair's_order": {"agree": 0, "disagree": 0, "too_close_to_tell": 1}}, "RPBE against r²SCAN": {"on_each_member's_sign": {"agree": 2, "disagree": 0}, "on_each_pair's_order": {"agree": 0, "disagree": 0, "too_close_to_tell": 1}, "mean_difference": -0.035, "mean_absolute_difference_as_percent_of_the_mean_size": 0.0, "mean_absolute_difference_in_changes_between_members_as_percent_of_their_mean_size": null}, "PBEsol against r²SCAN": {"on_each_member's_sign": {"agree": 2, "disagree": 0}, "on_each_pair's_order": {"agree": 0, "disagree": 0, "too_close_to_tell": 1}, "mean_difference": -0.075, "mean_absolute_difference_as_percent_of_the_mean_size": 0.1, "mean_absolute_difference_in_changes_between_members_as_percent_of_their_mean_size": null}}}, {"quantity": "shift of the named atom's line from the free molecule's, in eV", "methods_and_checks": ["Plane-wave PAW DFT in VASP 6.6.1, as the difference of total energies with and without a core hole, corrected on a surface for the hole's periodic images. Each functional takes the same structure, which r²SCAN+rVV10 in our DFT code relaxed, mostly from a learned potential's proposal. Each element's binding energies are tied to one measured line, so the functionals' agreement on their size shows little, and it's their changes between members that test them. The runs have a frozen core, and on our test molecules r²SCAN's 2p shifts of Al, Si, P and S were on average 6 to 7% larger than all-electron PySCF's, by up to 0.6 eV, and some metals' were off by as large a share or more. A small shift whose initial- and final-state parts nearly cancel can be off by a larger one. A member with unlike atoms of an element gives the sort that its note names. Unless the quantity names an element, that atom can be of another element from one member to the next, as the one that binds comes first. Outside metals each face has its own zero, its vacuum level, so a change of binding energy between faces includes that of their potentials, and spectra wouldn't show it as it stands. Members can differ in their site and coverage, and their own records have the known errors."], "members": [{"member": "SiH2I2", "note": "2p3/2 of Si in SiH2I2, bonded to 2 H and 2 I; counted from free SiH2I2's Si bonded to 2 H and 2 I; its sort is unchecked against measurements", "r²SCAN": -1.76, "RPBE": -1.87, "PBEsol": -1.67}, {"member": "SiH2(NEt2)2", "note": "2p3/2 of Si in SiH2(NEt2)2, bonded to 2 H and 2 N; counted from free SiH2(NEt2)2's Si bonded to 2 H and 2 N; its own record has a doubt; its sort is unchecked against measurements", "r²SCAN": 0.22, "RPBE": 0.12, "PBEsol": 0.26}], "agreement": {"margin": 0.1, "all methods": {"on_each_member's_sign": {"agree": 2, "disagree": 0}, "on_each_pair's_order": {"agree": 1, "disagree": 0}}, "RPBE against r²SCAN": {"on_each_member's_sign": {"agree": 2, "disagree": 0}, "on_each_pair's_order": {"agree": 1, "disagree": 0}, "mean_difference": -0.105, "mean_absolute_difference_as_percent_of_the_mean_size": 10.6, "mean_absolute_difference_in_changes_between_members_as_percent_of_their_mean_size": 0.5}, "PBEsol against r²SCAN": {"on_each_member's_sign": {"agree": 2, "disagree": 0}, "on_each_pair's_order": {"agree": 1, "disagree": 0}, "mean_difference": 0.065, "mean_absolute_difference_as_percent_of_the_mean_size": 6.6, "mean_absolute_difference_in_changes_between_members_as_percent_of_their_mean_size": 2.5}}}, {"quantity": "shift from the substrate's own line, of a surface atom that the species has changed, in eV", "methods_and_checks": ["Plane-wave PAW DFT in VASP 6.6.1, as the difference of total energies with and without a core hole, corrected on a surface for the hole's periodic images. Each functional takes the same structure, which r²SCAN+rVV10 in our DFT code relaxed, mostly from a learned potential's proposal. Each element's binding energies are tied to one measured line, so the functionals' agreement on their size shows little, and it's their changes between members that test them. The runs have a frozen core, and on our test molecules r²SCAN's 2p shifts of Al, Si, P and S were on average 6 to 7% larger than all-electron PySCF's, by up to 0.6 eV, and some metals' were off by as large a share or more. A small shift whose initial- and final-state parts nearly cancel can be off by a larger one. A member with unlike atoms of an element gives the sort that its note names. Unless the quantity names an element, that atom can be of another element from one member to the next, as the one that binds comes first. Outside metals each face has its own zero, its vacuum level, so a change of binding energy between faces includes that of their potentials, and spectra wouldn't show it as it stands. Members can differ in their site and coverage, and their own records have the known errors."], "members": [{"member": "SiH2I2", "note": "4f7/2 of surface Ir bonded to 9 Ir, and to I of the species; its sort is unchecked against measurements", "r²SCAN": -0.4, "RPBE": -0.39, "PBEsol": -0.37}, {"member": "SiH2(NEt2)2", "note": "4f7/2 of surface Ir bonded to H and 9 Ir; its sort is unchecked against measurements", "r²SCAN": -0.35, "RPBE": -0.35, "PBEsol": -0.34}], "agreement": {"margin": 0.1, "all methods": {"on_each_member's_sign": {"agree": 2, "disagree": 0}, "on_each_pair's_order": {"agree": 0, "disagree": 0, "too_close_to_tell": 1}}, "RPBE against r²SCAN": {"on_each_member's_sign": {"agree": 2, "disagree": 0}, "on_each_pair's_order": {"agree": 0, "disagree": 0, "too_close_to_tell": 1}, "mean_difference": 0.005, "mean_absolute_difference_as_percent_of_the_mean_size": 1.3, "mean_absolute_difference_in_changes_between_members_as_percent_of_their_mean_size": null}, "PBEsol against r²SCAN": {"on_each_member's_sign": {"agree": 2, "disagree": 0}, "on_each_pair's_order": {"agree": 0, "disagree": 0, "too_close_to_tell": 1}, "mean_difference": 0.02, "mean_absolute_difference_as_percent_of_the_mean_size": 5.3, "mean_absolute_difference_in_changes_between_members_as_percent_of_their_mean_size": null}}}]}